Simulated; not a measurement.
{"formula": "Ag2CoF4", "space_group": "Pbca", "property": "refractive index and optical absorption", "method": {"name": "r²SCAN+U by independent particles, moved to HSE06's gap, without excitons, local fields, phonons or spin–orbit coupling", "program": "dft", "known_error": "We have no test on magnets, and in our tests on 54 other crystals with direct gaps over 1.2 eV, it missed the refractive index measured below the gap by 3% on average."}, "notes": ["In a magnet one shift for all transitions is crude, and those within an ion's own shell, which colour many such crystals, are missing.", "The onsets share the error of HSE06's gap. In our tests on 44 magnetic insulators of 3d metals, HSE06 missed the measured gap, mostly an edge of absorption, by 0.7 eV on average, and was usually too wide.", "The remaining notes are on the crystal's structure and ground state.", "In our tests on five chlorides and bromides, the gap in r²SCAN with a U was up to 1.5 eV too narrow. We have tested no fluoride, whose gap may be several eV too narrow.", "r²SCAN+U can choose the wrong magnetic order, or give one to a crystal that really has none."], "structure": {"cell": {"a": 5.519, "b": 12.701, "c": 5.443}, "sites": [["Ag", "8c", 0.0253, 0.1607, 0.4951], ["Co", "4a", 0, 0, 0], ["F", "8c", 0.0122, 0.6598, 0.5378], ["F", "8c", 0.1805, 0.5153, 0.1787]], "relaxed_in": "r²SCAN+U (U = 2.3 eV on Co)", "starting_structure": "a calculated one from the Alexandria database"}, "values": {"refractive_index_at_long_wavelengths": 1.73, "electronic_permittivity": 2.99, "refractive_index_at_589_nm": 1.77, "birefringence_at_long_wavelengths": 0.002, "birefringence_at_589_nm": 0.002, "abbe_number": null, "onset_of_direct_absorption_at_1_per_μm_eV": 3.18, "onset_above_band_gap_eV": 0.95, "onset_of_direct_absorption_at_10_per_μm_eV": 4.64, "direct_absorption_at_589_nm_per_μm": 0, "efficiency_of_an_ideal_solar_cell_0.5_μm_thick_by_direct_absorption_percent": 3.5}, "ground_state": {"method": "r²SCAN+U", "program": "dft", "energy_above_hull_meV_per_atom": 25, "magnetic_order": "antiferromagnetic"}, "notes_on_the_results": {"notes": ["Every transition is moved up by 0.94 eV, which makes the least direct gap 2.23 eV, as in HSE06. That is also its band gap.", "The transition across r²SCAN+U's least direct gap, at Γ, is forbidden or nearly so: its Kane energy 2|p|²/m is under 0.01 eV. No transition at that point up to 3.0 eV higher has a mean Kane energy of 1 eV.", "Direct absorption that is under 1 per μm, but can still matter in a thick piece, begins at the least direct gap of 2.23 eV.", "Some polarisation reaches 1 per μm at 3.09 eV, and at 3.27 eV all of them do, a spread of 0.18 eV. By axis, it is first reached at 3.23 eV along a, 3.09 eV along b and 3.27 eV along c.", "Up to 9 eV, the mean ε₂, smoothed by 0.1 eV, has a peak of 1.5 at 6.6 eV.", "The mean index rises by 0.0370 from 656 to 486 nm, for an Abbe number of 20.8, which doesn't count, since the crystal absorbs at or near those wavelengths.", "Sunlight (AM1.5G) offers 10.1 mA/cm² above the band gap of 2.23 eV, of which a film 500 nm thick on a mirror, with no reflection at its front, absorbs 2.0. With only the radiative loss of a perfect absorber with that gap, a film's efficiency would be 3.5%."]}, "run_times": {"this_property": ["HSE06 single point with band energies (28 atoms, 18 k-points, bands at 6 k-points, spin-polarised): 3.7 min on 16 vCPUs (Intel Xeon).", "r²SCAN+U single point with independent-particle optics (28 atoms, 100 k-points, 50-point k-mesh for the optics, 269 bands, k·p interpolation between the k-points, spin-polarised): 5.2 min on 16 vCPUs (Intel Xeon).", "r²SCAN+U single point with independent-particle optics (28 atoms, 100 k-points, 1 k-point for the optics, 56 empty bands, spin-polarised): 3.5 min on 16 vCPUs (Intel Xeon).", "Together these used 3.3 vCPU-hours."]}}